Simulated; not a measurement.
{"formula": "Cs3Nb2AsSe11", "space_group": "Cc", "property": "an insulator's optical gap, which is its quasiparticle gap less the exciton's binding", "method": {"name": "G₀W₀ with the Bethe–Salpeter equation, starting from the crystal as relaxed in r²SCAN+rVV10", "program": "dft", "as_run": ["Optical gap by G₀W₀ and the Bethe–Salpeter equation, in the DFT code, from r²SCAN's states on its structure from r²SCAN+rVV10. Spin–orbit coupling, phonons and the ions' screening are left out."], "by_quantity": ["optical gap: G₀W₀ and the Bethe–Salpeter equation, for the lowest exciton, which may be dark or indirect; estimated for the indirect exciton, with the direct one at 1.93 eV"], "in_general": "The lowest singlet exciton's binding energy is taken off G₀W₀'s gap from r²SCAN, which copper can make 1 eV too low. Spin–orbit coupling, phonons and the ions' screening are left out. The result missed 45 measured optical gaps above 3 eV by 0.4 eV on average, against HSE06's 0.8. It was 0.3 eV too high in d⁰ and f⁰ oxides under 5 eV, probably partly because our basis is incomplete, and averaged 0.3 too low above 5 eV. The DFT code calculates the quasiparticle levels and solves the equation. Our own scripts extrapolate both in k-points and basis, subtract the binding from the gap, and use the Wannier–Mott formula for an exciton that is too wide.", "caveats": ["No parameter was fitted to measurement, but r²SCAN is G₀W₀'s usual start here because it came nearest to measured gaps in tests, which may have included this crystal."]}, "notes": ["Optical gap by G₀W₀ and the Bethe–Salpeter equation, in the DFT code, from r²SCAN's states on its structure from r²SCAN+rVV10. Spin–orbit coupling, phonons and the ions' screening are left out."], "structure": {"cell": {"a": 15.275, "b": 13.748, "c": 10.223, "beta": 98.51}, "sites": [["Cs", "4a", 0, 0.0682, 0], ["Cs", "4a", 0.1064, 0.4217, 0.7595], ["Cs", "4a", 0.2501, 0.0761, 0.6695], ["Nb", "4a", 0.1967, 0.2325, 0.2742], ["Nb", "4a", 0.3784, 0.2998, 0.0877], ["As", "4a", 0.4628, 0.1658, 0.8279], ["Se", "4a", 0.0268, 0.1659, 0.6712], ["Se", "4a", 0.0874, 0.31, 0.0856], ["Se", "4a", 0.1132, 0.3379, 0.4324], ["Se", "4a", 0.1305, 0.0868, 0.3299], ["Se", "4a", 0.2024, 0.2122, 0.0195], ["Se", "4a", 0.2929, 0.4608, 0.029], ["Se", "4a", 0.3005, 0.4055, 0.2478], ["Se", "4a", 0.3229, 0.2586, 0.4736], ["Se", "4a", 0.3638, 0.1716, 0.2918], ["Se", "4a", 0.3907, 0.1115, 0.013], ["Se", "4a", 0.3954, 0.3221, 0.8352]], "relaxed_in": "r²SCAN+rVV10", "starting_structure": "a measured one from the Crystallography Open Database"}, "values": {"optical_gap_by_G₀W₀_and_the_Bethe–Salpeter_equation_in_eV": "1.83 (estimated for the indirect exciton, with the direct one at 1.93 eV)", "energy_of_the_lowest_direct_exciton_by_G₀W₀_and_the_Bethe–Salpeter_equation_in_eV": 1.93, "excess_of_the_least_direct_gap_over_the_band_gap_by_G₀W₀_before_the_exciton_in_eV": 0.1, "binding_energy_of_the_exciton_that_the_optical_gap_counts_in_eV": 0.57, "band_gap_by_G₀W₀_before_the_exciton_in_eV": 2.4, "is_found_to_have_a_dark_or_weak_lowest_exciton_with_no_bright_line_within_0.4_eV_(counted_as_no_if_its_brightness_isn't_calculated)": false}, "notes_on_the_results": {"notes": ["Band gap by G₀W₀: 2.40 eV, indirect, from Γ to the zone-boundary point k = (1, 0, −0.5). The least direct gap is 2.50 eV, at a point near k = (0.21, 0, 0.28). Here k is in the reciprocal axes of the conventional cell.", "On r²SCAN's bands, all moved by one shift, the equation binds the lowest singlet exciton by 0.58 eV below the least direct gap, with an electronic permittivity of 5.55 in the random-phase approximation, after numerical corrections to the 0.56 and 0.56 eV that meshes of 8 and 12 k-points give. On G₀W₀'s own levels, by a run on a coarse mesh, that becomes 0.57 eV.", "The lowest singlet is bright.", "Optical gap: 1.83 eV, with a numerical error of about 0.08 eV. That is an estimate of the indirect exciton's energy. Only the direct exciton is calculated, which lies at 1.93 eV, and the indirect one is taken to be bound as strongly. A compact exciton gains less from an indirect gap, so the real edge may lie somewhat higher. Light makes an indirect exciton only with a phonon, so absorption begins weakly."], "on_the_method": {"caveats": ["Optical gap: 1.83 eV, with a numerical error of about 0.08 eV. That is an estimate of the indirect exciton's energy."], "uncertainty_of_the_calculation": {"optical gap": "0.08 eV"}}}, "run_times": {"this_calculation": ["G₀W₀@r²SCAN quasiparticle energies with their ground state, 3 runs (34 atoms): from 24 s (1 k-point, 2,655 bands, 100 eV screening cutoff) to 1.9 min (1 k-point, 2,838 bands, 105 eV screening cutoff) on 16 vCPUs, summing to 3.1 min.", "G₀W₀@r²SCAN quasiparticle energies with their ground state, 3 runs (34 atoms): from 44 s (4 k-points, 2,655 bands, 100 eV screening cutoff) to 8.2 min (1 k-point, 10,350 bands, 260 eV screening cutoff) on 60 vCPUs (AMD EPYC), summing to 14 min.", "r²SCAN single point (34 atoms, 12 k-points): 27 s on 4 vCPUs (AMD EPYC).", "r²SCAN single point (34 atoms, 48 k-points): 45 s on 16 vCPUs (Intel Xeon).", "r²SCAN single point with band energies, 6 runs (34 atoms): from 28 s (12 k-points, bands at 15 k-points) to 2.6 min (48 k-points, bands at 53 k-points) on 16 vCPUs, summing to 6.8 min.", "r²SCAN DFPT permittivity and Born charges with their ground state (34 atoms, 24 k-points, 64-point k-mesh for the field's response in a reduced basis): 11 min on 32 vCPUs (AMD EPYC).", "BSE@r²SCAN singlet and triplet excitons with their ground state and RPA screening, 3 runs (34 atoms, 43 valence and 12 conduction bands, 853 empty bands in the screening, 50 eV screening cutoff): from 8.8 min (2×2×2 k-mesh) to 32 min (12 k-points) on 16 vCPUs, summing to 50 min.", "BSE@r²SCAN singlet and triplet excitons with their ground state and RPA screening (34 atoms, 2×2×2 k-mesh, 60 valence and 47 conduction bands, 2,782 empty bands in the screening, 110 eV screening cutoff): 26 min on 32 vCPUs (AMD EPYC).", "BSE@G₀W₀@r²SCAN singlet exciton with its quasiparticle energies and ground state (34 atoms, 2×2×2 k-mesh, 43 valence and 12 conduction bands, 2,411 empty bands in the screening, 100 eV screening cutoff): 69 min on 32 vCPUs (AMD EPYC).", "Together these used 86 vCPU-hours."]}}